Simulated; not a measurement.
{"material": "amorphous SiO₂/largely crystalline HfO₂ with an oxide layer of 75% Pa and 25% In", "family": "dipole layers between amorphous silica and largely crystalline hafnia", "design": {"dopant": "In", "codopant": "Pa", "share": 75}, "added_cations_1e14_per_cm2": {"In": 1.81, "Pa": 5.44}, "method": "Learned potentials made this structure. NEP89 quenched the two films, and PET-MAD relaxed them, and then, with every mass set to 25 u, melted the middle of the stack at 5000 K, held it at 3200 K for 4.5 ps, cooled it to 1400 K in 9 ps and then to 100 K, and relaxed it. r²SCAN at 500 eV (PAW, Γ point, dipole correction) then relaxed it for up to 12 steps, towards 0.12 eV/Å. Atoms tagged 0 stayed where the potentials put them, and those tagged 2 moved as one body. The undoped stacks' and crystalline oxides' values were calculated beforehand in the DFT code, with the same PAW files. A threshold shift is the vacuum step of a blank, which is the same stack with a layer of HfO₂, less this stack's.", "check_against_measurements": "This method missed its check: for six elements, differences between mean shifts were 0.32 V off, where 0.25 was allowed and predicting no change gives 0.44. That supports a large change's direction, and not its size. The other quantities are unchecked. No measured shift was compared for In. No measured shift was compared for Pa.", "limits": "There is no silicon channel, gate metal or fixed charge, and the layer was put at the interface by hand. The potentials have no explicit long-range electrostatics. PET-MAD's energies favour large dipoles more than r²SCAN's do, so it probably exaggerates differences between layers. The slab's free faces can set its gap. The melt's height is fixed by an assumed volume for each oxide, which the added thickness mostly repeats.", "note": "This is one small glass. Its step scatters from glass to glass by 0.6 to 1.2 V, depending on the layer, so only the mean of many is a prediction. A state's shares are as the DFT code divides it among the atoms, and another division would give other shares.", "zero_of_the_shifts": "The blank only adds HfO₂ to HfO₂, which should shift nothing, yet its vacuum step lies 0.26 ± 0.05 V from that of the stack with no layer, for an unknown cause. So the zero of these shifts is unsure by about that much, and those from the blank were mostly more negative than the measured ones. This layer's mean shift is negative from the blank and positive from the stack with no layer, so the calculation doesn't show which way it moves a threshold.", "threshold_shift_of_all_cells_V": {"mean": -0.176, "standard_error": 0.06, "cells": 127, "mean_from_the_stack_with_no_layer": 0.085}, "r2SCAN": {"vacuum_step_hafnia_less_silica_eV": -0.441, "slab_gap_eV": 2.136, "highest_filled_state_shares": {"Si": 0.0, "O": 0.95, "Hf": 0.04, "Pa": 0.0, "In": 0.0}, "lowest_empty_state_shares": {"Si": 0.0, "O": 0.09, "Hf": 0.0, "Pa": 0.9, "In": 0.0}, "threshold_shift_V": -1.354, "largest_force_left_eV_per_angstrom": 0.059, "dopants": {"In": {"effective_coordination_number": 5.09, "oxygen_bond_angstrom": 2.146, "share_of_its_oxygens_on_Si": 0.18, "share_of_its_oxygens_on_Hf": 0.55}, "Pa": {"effective_coordination_number": 5.24, "oxygen_bond_angstrom": 2.163, "share_of_its_oxygens_on_Si": 0.18, "share_of_its_oxygens_on_Hf": 0.71}}, "Si_O_Si_bridges": 44, "oxygens_on_one_Si": 8, "O_O_bonds": 0}, "structure_from_the_learned_potentials": {"cell_angstrom": [10.5, 10.5, 30.0], "elements": "Si O O Si O O Si O O O O O O O O O O O Si Si O Si O O O O Si Si O O Si O O Si Si O Si O Si Si O O O O Si Si O O O O O O O Si Si O O O Si Si Si O O Si O O O Si O O O Si O O O O Hf O O O O Hf O O O O Hf O O O O O O Hf O Hf O O Hf O O O O Hf Hf Hf Hf Hf O Hf Hf Hf Hf O Hf Hf Hf O Hf O O O O Hf O Hf O O O O O O O O O O Hf O O Hf O Hf O O Pa O O In O O O Pa O O O O Pa O O Pa In Pa O O O O O O O Pa", "tags": "00100110100011011001000010011011101100100111100001101101110010010111010111121121111211222212122221221222112121112122112211122111221212221122211211111111111111111111111111", "positions_angstrom": [[9.808, 4.388, 6.262], [6.827, 3.411, 8.056], [9.381, 6.38, 12.362], [0.954, 9.727, 6.71], [6.502, 7.398, 5.714], [4.988, 6.985, 10.118], [2.937, 4.459, 9.347], [2.878, 5.903, 8.618], [8.691, 7.477, 10.048], [0.759, 0.532, 5.724], [5.803, 4.938, 6.266], [9.678, 7.114, 7.717], [6.053, 7.993, 12.425], [6.998, 0.571, 11.72], [9.866, 4.404, 7.877], [2.85, 8.272, 9.389], [9.609, 1.303, 12.146], [4.779, 7.23, 7.551], [6.358, 0.833, 6.698], [8.607, 0.259, 11.414], [8.28, 4.0, 5.868], [10.03, 7.358, 6.154], [0.396, 3.266, 5.769], [7.738, 0.859, 7.596], [6.077, 3.961, 10.771], [0.888, 8.255, 6.028], [6.811, 3.658, 6.459], [9.933, 6.828, 10.921], [1.897, 10.026, 11.18], [4.859, 0.7, 7.414], [0.076, 4.183, 9.292], [3.404, 8.028, 11.883], [5.742, 2.682, 13.183], [3.263, 0.778, 7.848], [5.785, 3.224, 9.346], [2.824, 4.634, 10.958], [3.914, 7.117, 8.894], [10.159, 9.804, 7.732], [5.57, 0.584, 10.93], [6.037, 6.415, 6.909], [4.265, 3.652, 8.875], [0.282, 3.478, 13.063], [5.797, 1.635, 9.732], [1.58, 3.718, 8.93], [4.958, 8.119, 11.301], [0.844, 1.93, 6.574], [7.196, 6.24, 8.067], [6.655, 10.052, 5.716], [10.175, 5.834, 5.588], [1.725, 2.051, 11.566], [10.5, 5.566, 10.103], [2.39, 1.992, 7.137], [0.765, 7.747, 11.106], [2.707, 0.89, 10.979], [7.415, 8.677, 6.111], [8.749, 9.38, 12.218], [10.039, 3.103, 10.392], [3.107, 1.023, 9.433], [9.21, 0.554, 8.243], [8.287, 7.394, 8.486], [0.12, 2.493, 11.781], [6.299, 2.237, 5.853], [8.869, 8.301, 5.466], [2.187, 8.461, 10.874], [10.222, 1.77, 7.774], [7.299, 4.853, 12.86], [4.161, 0.994, 11.784], [5.938, 4.107, 12.418], [7.6, 8.695, 7.753], [8.952, 0.317, 9.828], [2.43, 9.941, 7.378], [8.361, 5.86, 13.528], [6.75, 7.778, 20.005], [2.783, 2.844, 20.755], [7.193, 0.74, 17.774], [6.34, 8.996, 24.522], [1.695, 5.713, 16.527], [1.275, 10.499, 18.634], [2.841, 8.999, 24.524], [9.882, 5.179, 20.814], [6.316, 5.464, 20.958], [1.199, 1.499, 20.286], [10.142, 0.11, 20.805], [4.586, 6.593, 22.52], [7.73, 7.174, 14.272], [0.148, 1.407, 16.142], [4.584, 2.596, 24.096], [9.838, 6.557, 24.481], [1.088, 9.318, 22.711], [2.838, 3.744, 24.534], [1.474, 8.01, 19.248], [6.335, 1.303, 24.467], [9.099, 6.234, 18.346], [2.838, 10.433, 22.991], [1.08, 1.348, 22.511], [6.34, 10.434, 22.994], [4.584, 1.343, 22.51], [3.037, 4.215, 17.0], [9.839, 10.437, 22.997], [9.84, 9.001, 24.529], [4.432, 0.419, 18.672], [4.589, 9.316, 22.705], [8.088, 1.347, 22.515], [4.59, 7.85, 24.101], [0.953, 6.45, 20.381], [10.34, 9.227, 19.441], [1.085, 2.595, 24.101], [3.117, 4.117, 19.131], [6.333, 3.744, 24.524], [4.827, 6.735, 20.426], [9.775, 4.125, 18.479], [7.341, 9.036, 13.585], [8.091, 7.85, 24.101], [3.015, 7.228, 16.859], [6.336, 5.184, 23.0], [2.837, 5.185, 23.006], [1.94, 2.321, 16.511], [5.814, 10.193, 14.247], [1.089, 7.852, 24.106], [9.836, 1.305, 24.472], [1.228, 5.199, 18.734], [0.249, 7.19, 16.299], [9.115, 9.335, 17.888], [9.838, 5.187, 23.007], [8.091, 6.596, 22.519], [8.761, 0.606, 16.414], [5.218, 9.561, 10.501], [4.945, 3.037, 19.289], [8.089, 4.07, 22.714], [8.092, 9.318, 22.709], [6.095, 0.184, 20.695], [2.838, 6.556, 24.477], [2.184, 2.344, 18.457], [2.834, 1.302, 24.462], [1.087, 4.071, 22.719], [6.341, 6.554, 24.472], [8.129, 6.23, 20.315], [6.89, 7.766, 17.293], [4.583, 4.067, 22.709], [8.086, 2.598, 24.101], [9.835, 3.746, 24.533], [4.376, 1.426, 20.454], [2.83, 0.198, 20.871], [1.084, 6.598, 22.523], [6.5, 3.497, 17.761], [4.3, 8.415, 19.464], [9.08, 5.191, 14.799], [5.024, 6.753, 16.996], [8.455, 9.41, 15.331], [10.261, 2.664, 19.608], [7.812, 4.352, 19.242], [8.762, 7.421, 16.546], [9.707, 7.684, 20.532], [0.439, 3.998, 16.543], [8.576, 3.102, 17.133], [6.317, 5.189, 16.602], [3.02, 9.446, 17.84], [2.027, 5.569, 14.53], [2.888, 2.749, 14.522], [2.568, 4.343, 13.042], [9.511, 3.206, 15.063], [6.283, 9.606, 18.83], [4.621, 4.927, 12.921], [5.365, 2.439, 16.242], [2.903, 5.666, 20.774], [4.61, 5.629, 18.774], [8.141, 1.656, 14.896], [3.051, 0.604, 16.125], [4.856, 9.062, 16.977], [4.754, 1.396, 14.631]]}, "structure_after_r2SCAN": {"cell_angstrom": [10.5, 10.5, 30.0], "elements": "Si O O Si O O Si O O O O O O O O O O O Si Si O Si O O O O Si Si O O Si O O Si Si O Si O Si Si O O O O Si Si O O O O O O O Si Si O O O Si Si Si O O Si O O O Si O O O Si O O O O Hf O O O O Hf O O O O Hf O O O O O O Hf O Hf O O Hf O O O O Hf Hf Hf Hf Hf O Hf Hf Hf Hf O Hf Hf Hf O Hf O O O O Hf O Hf O O O O O O O O O O Hf O O Hf O Hf O O Pa O O In O O O Pa O O O O Pa O O Pa In Pa O O O O O O O Pa", "tags": "00100110100011011001000010011011101100100111100001101101110010010111010111121121111211222212122221221222112121112122112211122111221212221122211211111111111111111111111111", "positions_angstrom": [[9.808, 4.388, 6.262], [6.827, 3.411, 8.056], [9.465, 6.443, 12.314], [0.954, 9.727, 6.71], [6.502, 7.398, 5.714], [5.001, 6.986, 10.101], [2.945, 4.46, 9.322], [2.878, 5.903, 8.618], [8.722, 7.505, 10.032], [0.759, 0.532, 5.724], [5.803, 4.938, 6.266], [9.678, 7.114, 7.717], [6.183, 7.99, 12.337], [7.091, 0.58, 11.701], [9.866, 4.404, 7.877], [2.88, 8.294, 9.379], [9.717, 1.351, 12.123], [4.779, 7.23, 7.551], [6.358, 0.833, 6.698], [8.705, 0.307, 11.402], [8.28, 4.0, 5.868], [10.03, 7.358, 6.154], [0.396, 3.266, 5.769], [7.738, 0.859, 7.596], [6.2, 4.082, 10.677], [0.888, 8.255, 6.028], [6.811, 3.658, 6.459], [9.999, 6.888, 10.873], [1.938, 10.064, 11.182], [4.859, 0.7, 7.414], [0.103, 4.226, 9.279], [3.496, 8.117, 11.866], [5.815, 2.742, 12.99], [3.263, 0.778, 7.848], [5.804, 3.259, 9.336], [2.883, 4.658, 10.926], [3.914, 7.117, 8.894], [10.159, 9.804, 7.732], [5.652, 0.595, 10.919], [6.037, 6.415, 6.909], [4.265, 3.652, 8.875], [0.457, 3.543, 13.006], [5.83, 1.686, 9.756], [1.591, 3.722, 8.907], [5.044, 8.143, 11.262], [0.844, 1.93, 6.574], [7.196, 6.24, 8.067], [6.655, 10.052, 5.716], [10.175, 5.834, 5.588], [1.818, 2.097, 11.508], [10.565, 5.63, 10.047], [2.39, 1.992, 7.137], [0.83, 7.793, 11.082], [2.782, 0.903, 10.974], [7.415, 8.677, 6.111], [8.901, 9.402, 12.134], [10.081, 3.165, 10.397], [3.154, 1.028, 9.426], [9.21, 0.554, 8.243], [8.287, 7.394, 8.486], [0.224, 2.54, 11.749], [6.299, 2.237, 5.853], [8.869, 8.301, 5.466], [2.253, 8.506, 10.875], [10.222, 1.77, 7.774], [7.479, 4.83, 12.843], [4.235, 0.97, 11.772], [6.089, 4.191, 12.324], [7.6, 8.695, 7.753], [8.997, 0.366, 9.82], [2.43, 9.941, 7.378], [8.496, 5.891, 13.492], [7.25, 7.833, 19.769], [3.328, 2.866, 20.492], [7.573, 0.913, 17.504], [6.893, 9.0, 24.23], [2.106, 5.837, 16.392], [1.719, 10.553, 18.314], [3.395, 9.003, 24.232], [10.413, 5.234, 20.492], [6.845, 5.493, 20.675], [1.72, 1.52, 20.025], [10.688, 0.109, 20.523], [5.139, 6.598, 22.227], [7.818, 7.18, 14.232], [0.512, 1.471, 15.86], [5.138, 2.6, 23.804], [10.391, 6.561, 24.189], [1.641, 9.322, 22.418], [3.391, 3.748, 24.241], [1.987, 8.079, 18.937], [6.889, 1.307, 24.174], [9.593, 6.322, 18.093], [3.392, 10.437, 22.698], [1.634, 1.352, 22.219], [6.893, 10.438, 22.702], [5.137, 1.347, 22.218], [3.433, 4.296, 16.756], [10.392, 10.442, 22.704], [10.393, 9.005, 24.236], [4.918, 0.421, 18.413], [5.142, 9.32, 22.413], [8.642, 1.351, 22.222], [5.143, 7.854, 23.808], [1.479, 6.536, 20.127], [10.8, 9.28, 19.125], [1.639, 2.6, 23.809], [3.63, 4.161, 18.88], [6.886, 3.748, 24.231], [5.368, 6.765, 20.157], [10.263, 4.18, 18.345], [7.503, 9.026, 13.495], [8.644, 7.854, 23.809], [3.525, 7.249, 16.612], [6.89, 5.188, 22.708], [3.39, 5.189, 22.714], [2.273, 2.389, 16.319], [6.009, 10.176, 14.129], [1.642, 7.856, 23.814], [10.389, 1.309, 24.179], [1.712, 5.275, 18.498], [0.686, 7.344, 16.125], [9.382, 9.397, 17.71], [10.391, 5.191, 22.715], [8.645, 6.6, 22.226], [9.119, 0.695, 16.166], [5.316, 9.579, 10.452], [5.447, 3.057, 18.996], [8.642, 4.074, 22.421], [8.645, 9.323, 22.416], [6.623, 0.193, 20.37], [3.392, 6.561, 24.185], [2.65, 2.4, 18.232], [3.387, 1.306, 24.169], [1.64, 4.075, 22.426], [6.894, 6.558, 24.179], [8.628, 6.305, 20.055], [7.334, 7.721, 17.119], [5.137, 4.071, 22.416], [8.64, 2.602, 23.808], [10.389, 3.751, 24.241], [4.9, 1.454, 20.183], [3.358, 0.206, 20.552], [1.637, 6.602, 22.231], [7.017, 3.456, 17.53], [4.816, 8.449, 19.19], [9.351, 5.32, 14.729], [5.515, 6.705, 16.701], [8.743, 9.471, 15.128], [10.766, 2.7, 19.429], [8.299, 4.418, 18.976], [9.184, 7.451, 16.32], [10.256, 7.747, 20.272], [0.847, 4.08, 16.355], [9.089, 3.072, 17.002], [6.791, 5.116, 16.33], [3.502, 9.458, 17.666], [2.27, 5.67, 14.364], [3.161, 2.761, 14.369], [2.805, 4.355, 12.993], [9.859, 3.318, 14.937], [6.771, 9.629, 18.524], [4.802, 5.069, 12.798], [5.686, 2.544, 16.054], [3.434, 5.698, 20.482], [5.135, 5.645, 18.51], [8.405, 1.804, 14.748], [3.456, 0.678, 15.948], [5.35, 9.106, 16.769], [5.053, 1.411, 14.558]]}, "run_times": ["melt and quench of 2 cells with the learned potential PET-MAD, 64 runs (170 atoms): 4,447 to 6,312 s each on 4 vCPUs (AMD EPYC).", "r²SCAN relaxation, 128 runs (170 atoms): 335 to 3,341 s each on 16 vCPUs (AMD EPYC, Intel Xeon).", "HSE06 single point, 4 runs (170 atoms): 583 to 734 s each on 16 vCPUs (AMD EPYC)."]}